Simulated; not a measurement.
{"formula": "BiP3O9", "space_group": "C222_1", "property": "refractive index and optical absorption", "method": {"name": "r²SCAN with spin–orbit coupling, by independent particles, with the shift that would give HSE06's gap without the coupling, and without excitons, local fields or phonons", "program": "dft", "known_error": "In our tests it missed 15 measured gaps of compounds of Tl, Pb or Bi by 0.4 eV on average, mostly too low, and eight refractive indices were 4% too high."}, "notes": ["Each transition is smeared by 0.1 eV, which limits how well an onset is placed.", "The remaining notes are on the crystal's structure and ground state.", "With spin–orbit coupling a gap in r²SCAN is usually too narrow, so it needn't be nearer the real one than the gap without."], "values": {"refractive_index_at_long_wavelengths": 1.73, "electronic_permittivity": 3.0, "refractive_index_at_589_nm": 1.76, "refractive_index_at_589_nm_by_polarisation": {"along a": 1.76, "along b": 1.76, "along c": 1.75}, "birefringence_at_long_wavelengths": 0.011, "birefringence_at_589_nm": 0.01, "abbe_number": 41, "onset_of_direct_absorption_at_1_per_μm_eV": 5.39, "onset_above_band_gap_eV": 0.05, "onset_of_direct_absorption_at_10_per_μm_eV": 5.46, "direct_absorption_at_589_nm_per_μm": 0, "efficiency_of_an_ideal_solar_cell_0.5_μm_thick_by_direct_absorption_percent": 0.0}, "structure": {"cell": {"a": 8.614, "b": 11.151, "c": 7.241}, "sites": [["Bi", "4a", 0.1401, 0, 0], ["P", "4a", 0.7451, 0, 0], ["P", "8c", 0.0101, 0.3246, 0.4542], ["O", "4b", 0, 0.378, 0.25], ["O", "8c", 0.0181, 0.1942, 0.041], ["O", "8c", 0.1336, 0.3914, 0.9511], ["O", "8c", 0.1562, 0.3713, 0.5387], ["O", "8c", 0.1616, 0.0238, 0.6711]], "relaxed_in": "r²SCAN", "starting_structure": "a calculated one from the Alexandria database"}, "ground_state": {"method": "r²SCAN", "program": "dft", "energy_above_hull_meV_per_atom": 6, "magnetic_order": "none"}, "notes_on_the_results": {"notes": ["Every transition is moved up by 1.00 eV, which without the coupling would make the least direct gap 6.52 eV, as in HSE06. The coupling narrows r²SCAN's least direct gap by 1.13 eV, to 4.39 eV, which the shift makes 5.39 eV. It narrows r²SCAN's band gap by 1.12 eV, and the same change turns the 6.46 eV in HSE06 into 5.34 eV.", "Up to 12 eV, the mean ε₂, smoothed by 0.1 eV, has peaks of 2.2 at 6.0 eV, 2.3 at 8.1 eV, 2.0 at 9.2 eV and 3.1 at 11.3 eV.", "Without the coupling, by the same functional and shift, absorption would reach 1 per μm at 6.52 eV, which is 0.06 eV above its band gap of 6.46 eV; the index at 589 nm would be 1.73; the Abbe number would be 51.0; a film's efficiency would be 0.0%.", "The remaining notes are on the crystal's structure and ground state.", "The crystal lies 6 meV per atom above another structure of this formula, a measured one (COD 2106720) in space group P2_1/c.", "Without spin–orbit coupling, a wide gap in r²SCAN of an oxide of Bi is typically within about 10% of the measured edge of absorption."]}, "run_times": {"this_property": ["r²SCAN single point (26 atoms, 32 k-points): 14 s on 4 vCPUs (AMD EPYC).", "HSE06 single point with band energies (26 atoms, 3×3×3 k-mesh, bands at 10 k-points): 41 s on 16 vCPUs (Intel Xeon).", "r²SCAN+SOC single point with band energies (26 atoms, 32 k-points, with a search for the band edges over many further k-points): 30 s on 16 vCPUs (AMD EPYC).", "r²SCAN+SOC single point with independent-particle optics (26 atoms, 48 k-points, 1,296-point k-mesh for the optics, 330 bands): 11 min on 16 vCPUs (AMD EPYC).", "r²SCAN single point with independent-particle optics (26 atoms, 48 k-points, 1,296-point k-mesh for the optics, 165 bands): 2.2 min on 16 vCPUs (AMD EPYC).", "r²SCAN single point with independent-particle optics (26 atoms, 48 k-points, 165 bands, k·p interpolation between the k-points): 95 s on 4 vCPUs (AMD EPYC).", "Together these used 4.1 vCPU-hours."]}}